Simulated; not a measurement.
{"material": "amorphous SiO₂/largely crystalline HfO₂ with an oxide layer of 50% Sn and 50% Sr", "family": "dipole layers between amorphous silica and largely crystalline hafnia", "design": {"dopant": "Sr", "codopant": "Sn", "share": 50}, "added_cations_1e14_per_cm2": {"Sn": 3.63, "Sr": 3.63}, "method": "Learned potentials made this structure. NEP89 quenched the two films, and PET-MAD relaxed them, and then, with every mass set to 25 u, melted the middle of the stack at 5000 K, held it at 3200 K for 4.5 ps, cooled it to 1400 K in 9 ps and then to 100 K, and relaxed it. r²SCAN at 500 eV (PAW, Γ point, dipole correction) then relaxed it for up to 12 steps, towards 0.12 eV/Å. Atoms tagged 0 stayed where the potentials put them, and those tagged 2 moved as one body. The undoped stacks' and crystalline oxides' values were calculated beforehand in the DFT code, with the same PAW files. A threshold shift is the vacuum step of a blank, which is the same stack with a layer of HfO₂, less this stack's.", "check_against_measurements": "This method missed its check: for six elements, differences between mean shifts were 0.32 V off, where 0.25 was allowed and predicting no change gives 0.44. That supports a large change's direction, and not its size. The other quantities are unchecked. No measured shift was compared for Sn. Measured with Sr alone, in other stacks: the most negative of five caps of unknown dose (Kirsch et al., Applied Physics Letters, 2008), whose shifts were 0.25 to 0.6 V in size (Sivasubramani et al., VLSI Symposium 2007).", "limits": "There is no silicon channel, gate metal or fixed charge, and the layer was put at the interface by hand. The potentials have no explicit long-range electrostatics. PET-MAD's energies favour large dipoles more than r²SCAN's do, so it probably exaggerates differences between layers. The slab's free faces can set its gap. The melt's height is fixed by an assumed volume for each oxide, which the added thickness mostly repeats.", "note": "This is one small glass. Its step scatters from glass to glass by 0.6 to 1.2 V, depending on the layer, so only the mean of many is a prediction. A state's shares are as the DFT code divides it among the atoms, and another division would give other shares.", "zero_of_the_shifts": "The blank only adds HfO₂ to HfO₂, which should shift nothing, yet its vacuum step lies 0.26 ± 0.05 V from that of the stack with no layer, for an unknown cause. So the zero of these shifts is unsure by about that much, and those from the blank were mostly more negative than the measured ones.", "threshold_shift_of_all_cells_V": {"mean": -0.624, "standard_error": 0.077, "cells": 123, "mean_from_the_stack_with_no_layer": -0.378}, "r2SCAN": {"vacuum_step_hafnia_less_silica_eV": 0.007, "slab_gap_eV": 2.214, "highest_filled_state_shares": {"Si": 0.0, "O": 0.96, "Hf": 0.03, "Sr": 0.01, "Sn": 0.0}, "lowest_empty_state_shares": {"Si": 0.05, "O": 0.6, "Hf": 0.0, "Sr": 0.0, "Sn": 0.34}, "threshold_shift_V": -1.924, "largest_force_left_eV_per_angstrom": 0.106, "dopants": {"Sn": {"effective_coordination_number": 4.66, "oxygen_bond_angstrom": 2.005, "share_of_its_oxygens_on_Si": 0.47, "share_of_its_oxygens_on_Hf": 0.47}, "Sr": {"effective_coordination_number": 5.28, "oxygen_bond_angstrom": 2.548, "share_of_its_oxygens_on_Si": 0.39, "share_of_its_oxygens_on_Hf": 0.72}}, "Si_O_Si_bridges": 41, "oxygens_on_one_Si": 15, "O_O_bonds": 0}, "structure_from_the_learned_potentials": {"cell_angstrom": [10.5, 10.5, 29.0], "elements": "Si Si O O Si O Si O O O O O Si O O O Si O O O O Si O O Si O O O O O Si O O O O O O Si O O Si O O O Si O O O O O O Si O Si O O O Si O Si Si O Si Si Si Si Si O Si O Si O O O O Hf O Hf O O Hf O O Hf Hf Hf O Hf Hf O Hf O O O O O O O O Hf Hf O O O Hf Hf O Hf O O O O O Hf O O Hf Hf O O O Hf O O O O O Hf O O O Hf Hf O O O O Hf Hf Hf O O O O O Sr Sn O O O Sr Sn O O Sn O Sn O Sr O Sr O O O", "tags": "11101100101010010100111100111001100011101110011100100000011110100000011022212222111112112111122221212221221222112112221111211121112221221121212111111111111111111111", "positions_angstrom": [[9.654, 9.524, 13.188], [1.677, 5.228, 13.159], [0.188, 4.536, 12.894], [8.092, 8.083, 7.688], [0.101, 2.448, 8.957], [8.636, 8.356, 12.662], [3.524, 4.917, 7.713], [3.116, 3.634, 6.768], [1.802, 9.748, 10.243], [4.098, 6.416, 5.221], [4.134, 3.309, 11.309], [0.769, 2.7, 5.792], [5.204, 7.526, 11.29], [2.774, 8.664, 6.191], [2.64, 6.227, 7.354], [7.696, 1.523, 9.646], [5.498, 5.743, 5.853], [10.282, 3.505, 10.212], [1.29, 6.825, 5.265], [4.812, 10.078, 5.785], [4.229, 8.563, 10.442], [3.685, 4.806, 10.834], [10.027, 10.225, 11.76], [3.844, 0.596, 10.805], [6.309, 0.128, 5.979], [5.06, 5.32, 7.36], [10.185, 7.626, 15.708], [6.757, 7.764, 10.877], [3.31, 4.64, 9.276], [6.863, 2.955, 7.422], [2.055, 2.389, 6.748], [5.19, 2.08, 9.2], [5.106, 7.824, 12.902], [10.346, 6.828, 7.606], [1.585, 2.335, 8.306], [8.13, 5.674, 8.7], [1.348, 1.518, 11.666], [7.448, 2.144, 11.156], [6.044, 1.515, 11.704], [6.619, 6.899, 5.797], [0.672, 0.294, 10.788], [7.09, 3.696, 10.833], [9.269, 7.659, 10.025], [3.594, 10.123, 8.22], [2.75, 7.057, 5.96], [2.496, 4.365, 14.225], [8.532, 5.936, 11.803], [10.377, 0.956, 9.531], [6.418, 1.572, 5.22], [9.166, 7.465, 5.365], [8.668, 2.116, 12.192], [3.431, 10.082, 6.614], [10.021, 4.987, 5.855], [7.791, 7.989, 6.08], [2.642, 0.963, 6.25], [6.151, 4.342, 5.246], [6.517, 0.387, 7.564], [5.528, 7.333, 14.47], [4.801, 5.984, 10.996], [3.392, 9.846, 9.836], [4.759, 1.934, 10.755], [9.66, 3.036, 7.775], [8.293, 7.484, 11.356], [9.029, 7.041, 8.527], [10.364, 6.546, 5.995], [6.956, 3.012, 5.789], [6.589, 1.735, 8.45], [8.534, 3.008, 5.393], [9.867, 3.431, 6.2], [2.403, 5.252, 11.699], [1.127, 7.849, 14.851], [7.341, 9.453, 5.527], [6.07, 7.333, 23.774], [8.463, 9.082, 21.767], [3.263, 0.332, 23.721], [3.593, 7.931, 16.649], [5.741, 2.083, 21.963], [9.88, 0.329, 22.252], [6.07, 0.333, 23.774], [3.213, 9.084, 21.764], [0.404, 7.235, 17.728], [9.705, 5.546, 17.599], [2.134, 3.64, 19.571], [3.366, 2.001, 19.505], [3.347, 4.916, 16.01], [7.214, 9.082, 23.351], [3.912, 6.068, 17.708], [8.634, 2.011, 19.446], [4.628, 7.333, 22.247], [8.71, 0.69, 17.624], [0.616, 0.3, 18.306], [9.589, 3.842, 20.088], [7.109, 8.684, 18.434], [5.741, 5.582, 21.962], [3.212, 2.084, 21.765], [0.821, 0.329, 23.777], [3.212, 5.586, 21.765], [7.412, 3.265, 18.443], [8.511, 3.833, 23.726], [0.476, 4.184, 18.58], [1.966, 5.58, 23.352], [6.07, 3.834, 23.776], [0.491, 9.081, 21.964], [1.854, 6.71, 16.23], [7.215, 5.582, 23.352], [1.966, 2.08, 23.352], [2.481, 8.787, 15.186], [7.215, 2.081, 23.352], [0.82, 3.83, 23.78], [3.261, 3.832, 23.72], [7.296, 0.462, 19.828], [4.124, 7.312, 20.154], [8.462, 2.084, 21.768], [3.218, 9.147, 19.677], [3.16, 1.529, 14.744], [3.262, 7.333, 23.723], [9.878, 7.33, 22.252], [4.629, 3.833, 22.248], [2.395, 1.388, 17.723], [9.973, 9.006, 18.081], [5.27, 8.668, 15.395], [3.338, 5.463, 19.62], [0.49, 5.58, 21.965], [4.529, 0.199, 20.112], [1.428, 6.022, 19.042], [9.45, 7.388, 20.077], [0.49, 2.081, 21.967], [5.937, 10.486, 18.436], [4.526, 3.889, 20.118], [9.852, 0.32, 20.072], [0.822, 7.33, 23.777], [1.967, 9.079, 23.351], [9.878, 3.83, 22.253], [2.013, 8.607, 18.1], [8.511, 7.333, 23.727], [8.512, 0.331, 23.725], [4.926, 3.8, 16.15], [8.616, 9.167, 19.629], [4.63, 0.334, 22.249], [1.803, 2.029, 15.904], [5.741, 9.083, 21.961], [4.444, 9.169, 18.018], [8.462, 5.584, 21.767], [10.422, 2.264, 18.29], [0.541, 9.033, 13.773], [3.929, 10.17, 13.776], [0.029, 2.603, 12.63], [7.005, 6.782, 14.711], [4.278, 6.462, 15.039], [1.995, 0.277, 19.844], [7.82, 8.829, 16.101], [8.655, 4.688, 10.3], [0.025, 2.387, 14.595], [8.8, 10.396, 14.289], [6.29, 2.622, 16.884], [1.325, 6.703, 13.666], [9.134, 1.322, 15.75], [6.392, 0.625, 16.535], [8.956, 5.31, 15.042], [0.471, 0.496, 16.224], [7.807, 5.569, 19.476], [4.991, 1.867, 18.305], [7.931, 2.933, 15.623], [1.738, 3.906, 16.814]]}, "structure_after_r2SCAN": {"cell_angstrom": [10.5, 10.5, 29.0], "elements": "Si Si O O Si O Si O O O O O Si O O O Si O O O O Si O O Si O O O O O Si O O O O O O Si O O Si O O O Si O O O O O O Si O Si O O O Si O Si Si O Si Si Si Si Si O Si O Si O O O O Hf O Hf O O Hf O O Hf Hf Hf O Hf Hf O Hf O O O O O O O O Hf Hf O O O Hf Hf O Hf O O O O O Hf O O Hf Hf O O O Hf O O O O O Hf O O O Hf Hf O O O O Hf Hf Hf O O O O O Sr Sn O O O Sr Sn O O Sn O Sn O Sr O Sr O O O", "tags": "11101100101010010100111100111001100011101110011100100000011110100000011022212222111112112111122221212221221222112112221111211121112221221121212111111111111111111111", "positions_angstrom": [[9.543, 9.452, 13.034], [1.488, 5.089, 12.861], [-0.004, 4.386, 12.656], [8.092, 8.083, 7.688], [0.086, 2.371, 8.924], [8.404, 8.388, 12.516], [3.524, 4.917, 7.713], [3.116, 3.634, 6.768], [1.759, 9.636, 10.126], [4.098, 6.416, 5.221], [4.047, 3.206, 11.29], [0.769, 2.7, 5.792], [5.144, 7.408, 11.14], [2.774, 8.664, 6.191], [2.64, 6.227, 7.354], [7.681, 1.502, 9.636], [5.498, 5.743, 5.853], [10.225, 3.382, 10.185], [1.29, 6.825, 5.265], [4.812, 10.078, 5.785], [4.167, 8.42, 10.29], [3.605, 4.685, 10.776], [9.976, 10.158, 11.623], [3.838, 0.479, 10.762], [6.309, 0.128, 5.979], [5.06, 5.32, 7.36], [10.08, 7.296, 15.437], [6.682, 7.612, 10.652], [3.314, 4.51, 9.214], [6.863, 2.955, 7.422], [2.055, 2.389, 6.748], [5.18, 2.044, 9.196], [5.125, 7.753, 12.73], [10.346, 6.828, 7.606], [1.585, 2.335, 8.306], [8.13, 5.674, 8.7], [1.299, 1.448, 11.436], [7.399, 2.1, 11.149], [5.996, 1.466, 11.689], [6.619, 6.899, 5.797], [0.625, 0.182, 10.636], [7.074, 3.662, 10.826], [9.258, 7.683, 10.0], [3.594, 10.123, 8.22], [2.75, 7.057, 5.96], [2.317, 4.14, 13.829], [8.499, 5.921, 11.723], [10.343, 0.833, 9.352], [6.418, 1.572, 5.22], [9.166, 7.465, 5.365], [8.617, 2.011, 12.16], [3.431, 10.082, 6.614], [10.021, 4.987, 5.855], [7.791, 7.989, 6.08], [2.642, 0.963, 6.25], [6.151, 4.342, 5.246], [6.517, 0.387, 7.564], [5.478, 6.992, 14.194], [4.713, 5.857, 10.962], [3.356, 9.753, 9.801], [4.699, 1.844, 10.736], [9.66, 3.036, 7.775], [8.193, 7.442, 11.245], [9.029, 7.041, 8.527], [10.364, 6.546, 5.995], [6.956, 3.012, 5.789], [6.589, 1.735, 8.45], [8.534, 3.008, 5.393], [9.867, 3.431, 6.2], [2.208, 5.136, 11.41], [1.03, 7.621, 14.604], [7.341, 9.453, 5.527], [6.07, 6.945, 23.324], [8.462, 8.694, 21.317], [3.263, -0.056, 23.272], [3.513, 7.577, 16.283], [5.741, 1.695, 21.513], [9.879, -0.059, 21.802], [6.07, -0.055, 23.324], [3.213, 8.695, 21.315], [0.212, 6.901, 17.477], [9.607, 5.161, 17.212], [2.031, 3.225, 19.139], [3.342, 1.652, 19.126], [3.223, 4.588, 15.599], [7.214, 8.694, 22.902], [3.81, 5.699, 17.291], [8.459, 1.638, 19.042], [4.628, 6.944, 21.798], [8.05, 0.379, 17.23], [0.678, -0.193, 17.972], [9.565, 3.396, 19.638], [7.001, 8.312, 18.007], [5.741, 5.194, 21.512], [3.212, 1.696, 21.315], [0.821, -0.059, 23.328], [3.212, 5.198, 21.315], [7.273, 2.959, 18.092], [8.511, 3.445, 23.276], [0.395, 3.765, 18.116], [1.966, 5.192, 22.902], [6.07, 3.446, 23.326], [0.491, 8.693, 21.514], [1.746, 6.425, 15.899], [7.215, 5.194, 22.903], [1.966, 1.692, 22.902], [2.422, 8.536, 14.914], [7.215, 1.693, 22.903], [0.82, 3.442, 23.33], [3.261, 3.444, 23.27], [7.187, 0.052, 19.491], [4.075, 6.931, 19.698], [8.462, 1.695, 21.318], [3.204, 8.794, 19.278], [2.916, 1.265, 14.235], [3.262, 6.945, 23.274], [9.878, 6.942, 21.803], [4.629, 3.445, 21.798], [2.351, 0.997, 17.365], [9.772, 8.757, 17.604], [5.296, 8.219, 15.258], [3.24, 5.088, 19.194], [0.49, 5.192, 21.516], [4.524, -0.177, 19.669], [1.336, 5.606, 18.619], [9.48, 7.044, 19.494], [0.49, 1.693, 21.517], [5.899, 10.161, 17.93], [4.448, 3.526, 19.669], [9.799, -0.008, 19.57], [0.822, 6.942, 23.327], [1.967, 8.691, 22.901], [9.878, 3.442, 21.803], [1.806, 8.347, 17.826], [8.511, 6.945, 23.277], [8.511, -0.057, 23.275], [4.776, 3.445, 15.713], [8.493, 8.842, 19.191], [4.63, -0.054, 21.799], [1.696, 1.632, 15.572], [5.74, 8.695, 21.512], [4.324, 8.891, 17.585], [8.462, 5.196, 21.317], [10.1, 1.871, 17.586], [0.364, 8.83, 13.61], [4.517, 10.204, 13.96], [0.007, 2.43, 12.509], [6.938, 6.392, 14.361], [4.169, 6.138, 14.613], [1.978, -0.07, 19.526], [7.863, 8.487, 15.701], [8.65, 4.625, 10.277], [-0.064, 2.24, 14.455], [8.694, 10.322, 14.116], [6.165, 2.314, 16.484], [1.206, 6.566, 13.346], [9.086, 1.15, 15.659], [5.897, 0.368, 15.901], [8.87, 4.96, 14.728], [0.346, 0.103, 15.914], [7.739, 5.182, 19.046], [4.977, 1.542, 17.952], [7.816, 2.675, 15.331], [1.673, 3.526, 16.416]]}, "run_times": ["melt and quench of 2 cells with the learned potential PET-MAD, 64 runs (164 atoms): 2,154 to 6,388 s each on 4 vCPUs (AMD EPYC, Intel Xeon).", "r²SCAN relaxation, 127 runs (164 atoms): 113 to 1,072 s each on 16 vCPUs (AMD EPYC, Intel Xeon).", "HSE06 single point, 3 runs (164 atoms): 432 to 1,224 s each on 16 vCPUs (AMD EPYC, Intel Xeon)."]}